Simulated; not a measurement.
{"material": "amorphous Sn₀.₈Ta₀.₂O₂.₁ on GaN", "family": "amorphous insulators on GaN and silicon carbide", "design": {"channel": "GaN", "host": "Sn", "guest": "Ta", "share": 0.2, "nitrogen": 0}, "what": "one periodic stack of amorphous Sn₀.₈Ta₀.₂O₂.₁ and GaN(0001), with two interfaces", "formula": "Ga120Sn32Ta8H18N120O93", "method": "Quenched from the melt with the learned potential PET-MAD, and partly relaxed in r²SCAN with the channel's inner planes held. The barriers use this stack's line-up, HSE06 edges for the channel, and dielectric-dependent PBE0 edges for the vibrating glass. The channel is two mirrored halves, whose backs are capped with hydrogen and face each other across a gap.", "check_against_measurements": {"summary": "Barriers for holes were compared with 18 photoemission values from three groups, mostly of simple oxides on GaN. A change of insulator within one group's values was 0.63 eV off, against 1.03 eV for predicting no change, but among the metal oxides alone it was hardly better than predicting no change. Barriers for electrons failed the same check (1.6 eV off, no better than no change), and oxynitrides, the interface's own dipole and the other properties are unchecked.", "properties": {"barrier for holes": {"bar": "missed, with an error in a change of 0.63 eV, where 0.5 was allowed and predicting no change gives 1.03", "least_change_taken_as_resolved": "0.65 eV"}}, "failed": {"barrier for electrons": "an error in a change of 1.63 eV, against a bar of 0.50 and 1.60 for predicting no change"}}, "known_limit": "Against 12 measured cases on GaN and SiC, ten of this method's conduction edges were within about 0.8 eV, as often high as low. MgO's was about 3 eV too low, and that of an oxide of Al and Ti 1.5 eV too high. So a change in the barrier for electrons between insulators was no better than predicting none.", "caveats": ["By our own rule, a cell is partly crystallised if its cations' strongest Bragg peak is over half a perfect crystal's. Glassy ones have 0.15 to 0.4 of it, and some lie between.", "The hybrid's gaps of these glasses can miss those of real films by about 2 eV either way. Silica's is 9.9 eV against a measured 8.9 (Afanas'ev and Stesmans, 2000), and MgO's barriers on GaN are 2.3 eV for holes and 0.1 for electrons, against a measured 1.2 and 2.8 (Supardan and colleagues, 2019)."], "quench_ps": 13.8, "partly_crystallised": false, "strongest_bragg_peak_of_the_cations": 0.344, "barriers_ev": {"electrons": -0.055, "holes": 0.704}, "r2scan_gap_at_one_k_point_ev": 2.112, "largest_force_left_ev_angstrom": 0.207, "structure_from_learned_potential": {"lattice_angstrom": [[9.567, 5.524, 0.0], [-9.567, 5.524, 0.0], [0.0, 0.0, 48.415]], "sites_fractional": [["Ga", 0.0021, 0.5021, 0.577], ["Ga", 0.1659, 0.8372, 0.5804], ["Ga", 0.9986, 0.001, 0.5802], ["Ga", 0.1673, 0.3338, 0.5801], ["Ga", 0.3292, 0.6672, 0.5806], ["Ga", 0.3329, 0.1658, 0.5815], ["Ga", 0.5005, 0.5045, 0.5807], ["Ga", 0.6623, 0.835, 0.58], ["Ga", 0.4973, 0.9999, 0.5779], ["Ga", 0.6721, 0.3342, 0.5796], ["Ga", 0.8338, 0.6673, 0.5797], ["Ga", 0.8348, 0.1691, 0.5779], ["N", 0.1684, 0.6724, 0.5659], ["N", 0.3314, 0.0038, 0.566], ["N", 0.1677, 0.1676, 0.5669], ["N", 0.3325, 0.5007, 0.5669], ["N", 0.4952, 0.8302, 0.5657], ["N", 0.5012, 0.3352, 0.5687], ["N", 0.6659, 0.6686, 0.5672], ["N", 0.8315, 0.9987, 0.5664], ["N", 0.6683, 0.1683, 0.5653], ["N", 0.8349, 0.5024, 0.5653], ["N", 0.9968, 0.8348, 0.5665], ["N", 0.0027, 0.3331, 0.5655], ["Ga", 0.168, 0.6685, 0.526], ["Ga", 0.3327, 0.0007, 0.5261], ["Ga", 0.167, 0.1667, 0.5265], ["Ga", 0.3331, 0.5003, 0.5264], ["Ga", 0.4991, 0.8324, 0.5259], ["Ga", 0.4998, 0.3332, 0.527], ["Ga", 0.6666, 0.667, 0.5265], ["Ga", 0.8332, 0.9992, 0.5261], ["Ga", 0.6669, 0.167, 0.5256], ["Ga", 0.8334, 0.5004, 0.5256], ["Ga", 0.9997, 0.8335, 0.5263], ["Ga", 0.0007, 0.333, 0.5255], ["N", 0.0, 0.5, 0.5127], ["N", 0.1667, 0.8333, 0.5127], ["N", 0.0, 0.0, 0.5127], ["N", 0.1667, 0.3333, 0.5127], ["N", 0.3333, 0.6667, 0.5127], ["N", 0.3333, 0.1667, 0.5127], ["N", 0.5, 0.5, 0.5127], ["N", 0.6667, 0.8333, 0.5127], ["N", 0.5, 0.0, 0.5127], ["N", 0.6667, 0.3333, 0.5127], ["N", 0.8333, 0.6667, 0.5127], ["N", 0.8333, 0.1667, 0.5127], ["Ga", 0.0, 0.5, 0.4722], ["Ga", 0.1667, 0.8333, 0.4722], ["Ga", 0.0, 0.0, 0.4722], ["Ga", 0.1667, 0.3333, 0.4722], ["Ga", 0.3333, 0.6667, 0.4722], ["Ga", 0.3333, 0.1667, 0.4722], ["Ga", 0.5, 0.5, 0.4722], ["Ga", 0.6667, 0.8333, 0.4722], ["Ga", 0.5, 0.0, 0.4722], ["Ga", 0.6667, 0.3333, 0.4722], ["Ga", 0.8333, 0.6667, 0.4722], ["Ga", 0.8333, 0.1667, 0.4722], ["N", 0.1667, 0.6667, 0.459], ["N", 0.3333, 1.0, 0.459], ["N", 0.1667, 0.1667, 0.459], ["N", 0.3333, 0.5, 0.459], ["N", 0.5, 0.8333, 0.459], ["N", 0.5, 0.3333, 0.459], ["N", 0.6667, 0.6667, 0.459], ["N", 0.8333, 1.0, 0.459], ["N", 0.6667, 0.1667, 0.459], ["N", 0.8333, 0.5, 0.459], ["N", 0.0, 0.8333, 0.459], ["N", 1.0, 0.3333, 0.459], ["Ga", 0.1667, 0.6667, 0.4186], ["Ga", 0.3333, 1.0, 0.4186], ["Ga", 0.1667, 0.1667, 0.4186], ["Ga", 0.3333, 0.5, 0.4186], ["Ga", 0.5, 0.8333, 0.4186], ["Ga", 0.5, 0.3333, 0.4186], ["Ga", 0.6667, 0.6667, 0.4186], ["Ga", 0.8333, 1.0, 0.4186], ["Ga", 0.6667, 0.1667, 0.4186], ["Ga", 0.8333, 0.5, 0.4186], ["Ga", 0.0, 0.8333, 0.4186], ["Ga", 1.0, 0.3333, 0.4186], ["N", 0.0, 0.5, 0.4054], ["N", 0.1667, 0.8333, 0.4054], ["N", 0.0, 0.0, 0.4054], ["N", 0.1667, 0.3333, 0.4054], ["N", 0.3333, 0.6667, 0.4054], ["N", 0.3333, 0.1667, 0.4054], ["N", 0.5, 0.5, 0.4054], ["N", 0.6667, 0.8333, 0.4054], ["N", 0.5, 0.0, 0.4054], ["N", 0.6667, 0.3333, 0.4054], ["N", 0.8333, 0.6667, 0.4054], ["N", 0.8333, 0.1667, 0.4054], ["Ga", 0.0, 0.5, 0.365], ["Ga", 0.1667, 0.8333, 0.365], ["Ga", 0.0, 0.0, 0.365], ["Ga", 0.1667, 0.3333, 0.365], ["Ga", 0.3333, 0.6667, 0.365], ["Ga", 0.3333, 0.1667, 0.365], ["Ga", 0.5, 0.5, 0.365], ["Ga", 0.6667, 0.8333, 0.365], ["Ga", 0.5, 0.0, 0.365], ["Ga", 0.6667, 0.3333, 0.365], ["Ga", 0.8333, 0.6667, 0.365], ["Ga", 0.8333, 0.1667, 0.365], ["N", 0.1667, 0.6667, 0.3517], ["N", 0.3333, 1.0, 0.3517], ["N", 0.1667, 0.1667, 0.3517], ["N", 0.3333, 0.5, 0.3517], ["N", 0.5, 0.8333, 0.3517], ["N", 0.5, 0.3333, 0.3517], ["N", 0.6667, 0.6667, 0.3517], ["N", 0.8333, 1.0, 0.3517], ["N", 0.6667, 0.1667, 0.3517], ["N", 0.8333, 0.5, 0.3517], ["N", 0.0, 0.8333, 0.3517], ["N", 1.0, 0.3333, 0.3517], ["H", 0.3333, 1.0, 0.3307], ["H", 0.1667, 0.1667, 0.3307], ["H", 0.3333, 0.5, 0.3307], ["H", 0.5, 0.8333, 0.3307], ["H", 0.6667, 0.6667, 0.3307], ["H", 0.6667, 0.1667, 0.3307], ["H", 0.8333, 0.5, 0.3307], ["H", 0.0, 0.8333, 0.3307], ["H", 1.0, 0.3333, 0.3307], ["Ga", 0.9999, 0.5029, 0.0057], ["Ga", 0.1695, 0.8396, 0.0001], ["Ga", 0.9993, 0.0026, 0.0003], ["Ga", 0.1691, 0.3356, 0.9989], ["Ga", 0.3381, 0.6694, 0.0005], ["Ga", 0.3339, 0.1679, 0.9995], ["Ga", 0.502, 0.5006, 0.9984], ["Ga", 0.6645, 0.8343, 0.9994], ["Ga", 0.5025, 0.001, 0.0013], ["Ga", 0.6663, 0.3359, 0.999], ["Ga", 0.8316, 0.6683, 0.9994], ["Ga", 0.8318, 0.1675, 0.9989], ["N", 0.1673, 0.6704, 0.0131], ["N", 0.3362, 0.0036, 0.0137], ["N", 0.166, 0.1681, 0.0132], ["N", 0.3342, 0.4992, 0.0128], ["N", 0.5029, 0.8357, 0.0147], ["N", 0.4995, 0.3335, 0.0132], ["N", 0.6655, 0.6676, 0.0129], ["N", 0.8335, 0.0023, 0.0132], ["N", 0.6692, 0.1706, 0.0131], ["N", 0.8347, 0.5047, 0.0139], ["N", 1.0, 0.835, 0.0126], ["N", 0.0009, 0.3351, 0.0123], ["Ga", 0.1684, 0.6687, 0.054], ["Ga", 0.3344, 0.0013, 0.0537], ["Ga", 0.1669, 0.1667, 0.0533], ["Ga", 0.334, 0.4996, 0.0531], ["Ga", 0.5012, 0.8339, 0.054], ["Ga", 0.4998, 0.3333, 0.0531], ["Ga", 0.6658, 0.6667, 0.0531], ["Ga", 0.833, 0.9999, 0.0533], ["Ga", 0.6672, 0.1674, 0.0532], ["Ga", 0.8319, 0.5006, 0.0542], ["Ga", 0.9998, 0.8335, 0.0533], ["Ga", 0.0002, 0.3317, 0.0537], ["N", 0.0, 0.5, 0.0669], ["N", 0.1667, 0.8333, 0.0669], ["N", 0.0, 0.0, 0.0669], ["N", 0.1667, 0.3333, 0.0669], ["N", 0.3333, 0.6667, 0.0669], ["N", 0.3333, 0.1667, 0.0669], ["N", 0.5, 0.5, 0.0669], ["N", 0.6667, 0.8333, 0.0669], ["N", 0.5, 0.0, 0.0669], ["N", 0.6667, 0.3333, 0.0669], ["N", 0.8333, 0.6667, 0.0669], ["N", 0.8333, 0.1667, 0.0669], ["Ga", 0.0, 0.5, 0.1073], ["Ga", 0.1667, 0.8333, 0.1073], ["Ga", 0.0, 0.0, 0.1073], ["Ga", 0.1667, 0.3333, 0.1073], ["Ga", 0.3333, 0.6667, 0.1073], ["Ga", 0.3333, 0.1667, 0.1073], ["Ga", 0.5, 0.5, 0.1073], ["Ga", 0.6667, 0.8333, 0.1073], ["Ga", 0.5, 0.0, 0.1073], ["Ga", 0.6667, 0.3333, 0.1073], ["Ga", 0.8333, 0.6667, 0.1073], ["Ga", 0.8333, 0.1667, 0.1073], ["N", 0.1667, 0.6667, 0.1205], ["N", 0.3333, 1.0, 0.1205], ["N", 0.1667, 0.1667, 0.1205], ["N", 0.3333, 0.5, 0.1205], ["N", 0.5, 0.8333, 0.1205], ["N", 0.5, 0.3333, 0.1205], ["N", 0.6667, 0.6667, 0.1205], ["N", 0.8333, 1.0, 0.1205], ["N", 0.6667, 0.1667, 0.1205], ["N", 0.8333, 0.5, 0.1205], ["N", 0.0, 0.8333, 0.1205], ["N", 1.0, 0.3333, 0.1205], ["Ga", 0.1667, 0.6667, 0.1609], ["Ga", 0.3333, 1.0, 0.1609], ["Ga", 0.1667, 0.1667, 0.1609], ["Ga", 0.3333, 0.5, 0.1609], ["Ga", 0.5, 0.8333, 0.1609], ["Ga", 0.5, 0.3333, 0.1609], ["Ga", 0.6667, 0.6667, 0.1609], ["Ga", 0.8333, 1.0, 0.1609], ["Ga", 0.6667, 0.1667, 0.1609], ["Ga", 0.8333, 0.5, 0.1609], ["Ga", 0.0, 0.8333, 0.1609], ["Ga", 1.0, 0.3333, 0.1609], ["N", 0.0, 0.5, 0.1742], ["N", 0.1667, 0.8333, 0.1742], ["N", 0.0, 0.0, 0.1742], ["N", 0.1667, 0.3333, 0.1742], ["N", 0.3333, 0.6667, 0.1742], ["N", 0.3333, 0.1667, 0.1742], ["N", 0.5, 0.5, 0.1742], ["N", 0.6667, 0.8333, 0.1742], ["N", 0.5, 0.0, 0.1742], ["N", 0.6667, 0.3333, 0.1742], ["N", 0.8333, 0.6667, 0.1742], ["N", 0.8333, 0.1667, 0.1742], ["Ga", 0.0, 0.5, 0.2146], ["Ga", 0.1667, 0.8333, 0.2146], ["Ga", 0.0, 0.0, 0.2146], ["Ga", 0.1667, 0.3333, 0.2146], ["Ga", 0.3333, 0.6667, 0.2146], ["Ga", 0.3333, 0.1667, 0.2146], ["Ga", 0.5, 0.5, 0.2146], ["Ga", 0.6667, 0.8333, 0.2146], ["Ga", 0.5, 0.0, 0.2146], ["Ga", 0.6667, 0.3333, 0.2146], ["Ga", 0.8333, 0.6667, 0.2146], ["Ga", 0.8333, 0.1667, 0.2146], ["N", 0.1667, 0.6667, 0.2278], ["N", 0.3333, 1.0, 0.2278], ["N", 0.1667, 0.1667, 0.2278], ["N", 0.3333, 0.5, 0.2278], ["N", 0.5, 0.8333, 0.2278], ["N", 0.5, 0.3333, 0.2278], ["N", 0.6667, 0.6667, 0.2278], ["N", 0.8333, 1.0, 0.2278], ["N", 0.6667, 0.1667, 0.2278], ["N", 0.8333, 0.5, 0.2278], ["N", 0.0, 0.8333, 0.2278], ["N", 1.0, 0.3333, 0.2278], ["H", 0.3333, 1.0, 0.2489], ["H", 0.1667, 0.1667, 0.2489], ["H", 0.3333, 0.5, 0.2489], ["H", 0.5, 0.8333, 0.2489], ["H", 0.6667, 0.6667, 0.2489], ["H", 0.6667, 0.1667, 0.2489], ["H", 0.8333, 0.5, 0.2489], ["H", 0.0, 0.8333, 0.2489], ["H", 1.0, 0.3333, 0.2489], ["O", 0.3208, 0.5912, 0.7259], ["O", 0.9976, 1.0, 0.961], ["O", 0.636, 0.1473, 0.917], ["O", 0.2006, 0.8745, 0.9627], ["O", 0.3227, 0.5083, 0.662], ["O", 0.8186, 0.6423, 0.6175], ["O", 0.8385, 0.5637, 0.8635], ["Sn", 0.078, 0.0858, 0.7118], ["Sn", 0.0375, 0.5625, 0.8991], ["O", 0.2798, 0.9503, 0.6699], ["Sn", 0.2453, 0.9216, 0.8669], ["O", 0.9883, 0.871, 0.9146], ["Sn", 0.3464, 0.3453, 0.9379], ["O", 0.7339, 0.0134, 0.7725], ["O", 0.0546, 0.5491, 0.7632], ["O", 0.0031, 0.8397, 0.6672], ["Sn", 0.8856, 0.4522, 0.7362], ["O", 0.375, 0.8946, 0.7213], ["O", 0.0628, 0.2943, 0.7895], ["Ta", 0.6981, 0.8877, 0.6935], ["Sn", 0.6092, 0.0398, 0.841], ["Sn", 0.2298, 0.7008, 0.7409], ["Sn", 0.9039, 0.1822, 0.7631], ["Sn", 0.5699, 0.9413, 0.7484], ["O", 0.0106, 0.0218, 0.6187], ["O", 0.6889, 0.3895, 0.7514], ["O", 0.6547, 0.4331, 0.8112], ["O", 0.4969, 0.0104, 0.6145], ["O", 0.1796, 0.5393, 0.8787], ["O", 0.9099, 0.2886, 0.7301], ["O", 0.0646, 0.6562, 0.7173], ["O", 0.8401, 0.3167, 0.7853], ["O", 0.6248, 0.7164, 0.6739], ["O", 0.1567, 0.8491, 0.617], ["Sn", 0.8165, 0.826, 0.9377], ["Ta", 0.6493, 0.4744, 0.8481], ["Sn", 0.1054, 0.7516, 0.6809], ["Ta", 0.9545, 0.2595, 0.8661], ["Sn", 0.2187, 0.256, 0.7743], ["O", 0.8184, 0.0031, 0.9194], ["O", 0.8192, 0.6704, 0.9614], ["O", 0.5119, 0.9873, 0.9637], ["O", 0.4058, 0.7612, 0.7665], ["O", 0.508, 0.331, 0.918], ["O", 0.3088, 0.1354, 0.8698], ["Sn", 0.1518, 0.9857, 0.6422], ["Sn", 0.3312, 0.4499, 0.7021], ["O", 0.4722, 0.4569, 0.8569], ["Sn", 0.3394, 0.0457, 0.7438], ["O", 0.1876, 0.2873, 0.7217], ["O", 0.1647, 0.326, 0.9604], ["O", 0.1698, 0.3287, 0.6198], ["O", 0.1418, 0.6517, 0.9321], ["Sn", 0.7041, 0.4893, 0.9347], ["Ta", 0.7951, 0.5014, 0.6411], ["Sn", 0.5887, 0.384, 0.7041], ["O", 0.2316, 0.8552, 0.767], ["O", 0.4779, 0.1745, 0.7113], ["O", 0.4505, 0.6797, 0.8564], ["O", 0.1669, 0.1738, 0.9187], ["O", 0.3133, 0.1682, 0.9613], ["O", 0.623, 0.1612, 0.663], ["O", 0.3669, 0.4888, 0.9104], ["O", 0.6464, 0.4617, 0.6634], ["Ta", 0.6495, 0.0094, 0.9352], ["O", 0.6093, 0.6906, 0.79], ["Sn", 0.3051, 0.8163, 0.8024], ["O", 0.9707, 0.1102, 0.8524], ["O", 0.3174, 0.1718, 0.6215], ["O", 0.6422, 0.018, 0.7098], ["Ta", 0.1353, 0.5196, 0.6451], ["O", 0.5006, 0.8588, 0.9178], ["Sn", 0.4967, 0.173, 0.8943], ["O", 0.8392, 0.1622, 0.6162], ["Ta", 0.3373, 0.5088, 0.8735], ["Sn", 0.0355, 0.4539, 0.8012], ["Sn", 0.4919, 0.6943, 0.6428], ["O", 0.3086, 0.981, 0.9126], ["O", 0.9734, 0.5605, 0.659], ["O", 0.3555, 0.6835, 0.9644], ["O", 0.7008, 0.3613, 0.9631], ["O", 0.17, 0.9799, 0.7203], ["O", 0.1241, 0.1353, 0.6675], ["Sn", 0.6544, 0.0393, 0.6371], ["Ta", 0.1577, 0.1402, 0.8489], ["O", 0.5643, 0.1537, 0.8177], ["O", 0.6038, 0.789, 0.7302], ["O", 0.614, 0.3136, 0.8669], ["O", 0.8349, 0.159, 0.9608], ["O", 0.7949, 0.4771, 0.7034], ["O", 0.6815, 0.8542, 0.9615], ["Sn", 0.6336, 0.2757, 0.7859], ["O", 0.1923, 0.3229, 0.8603], ["O", 0.6374, 0.8444, 0.6178], ["O", 0.4905, 0.8681, 0.8163], ["O", 0.3161, 0.6435, 0.6194], ["O", 0.8516, 0.4682, 0.9151], ["O", 0.7245, 0.6938, 0.848], ["O", 0.336, 0.4587, 0.7763], ["O", 0.3643, 0.2078, 0.7652], ["O", 0.0362, 0.3443, 0.6628], ["Sn", 0.3456, 0.3457, 0.6413], ["O", 0.2243, 0.6698, 0.6705], ["O", 0.7188, 0.9448, 0.8414], ["O", 0.7341, 0.664, 0.9097], ["O", 0.1992, 0.1659, 0.8125], ["O", 0.3961, 0.3321, 0.6804], ["O", 0.5104, 0.4837, 0.9608], ["O", 0.4871, 0.5152, 0.6198], ["Sn", 0.4737, 0.0202, 0.6861], ["O", 0.5254, 0.8751, 0.6657], ["Sn", 0.8963, 0.757, 0.8758], ["Sn", 0.9969, 0.1814, 0.9362], ["Sn", 0.9859, 0.1637, 0.6429], ["O", 0.993, 0.3, 0.905], ["O", 0.0849, 0.7424, 0.8799], ["O", 0.5207, 0.0824, 0.763], ["Sn", 0.4866, 0.6191, 0.757], ["O", 0.8019, 0.0266, 0.6625], ["O", 0.0291, 0.498, 0.6136], ["O", 0.9767, 0.3906, 0.8397], ["O", 0.7645, 0.1733, 0.8669], ["O", 0.8763, 0.953, 0.708], ["O", 0.7189, 0.3532, 0.6165], ["O", 0.1997, 0.621, 0.8137], ["O", 0.0568, 0.9382, 0.8591], ["Sn", 0.1661, 0.0019, 0.9367], ["Sn", 0.3257, 0.8083, 0.9403], ["O", 0.5074, 0.4951, 0.724], ["Sn", 0.6002, 0.7569, 0.8273], ["O", 0.2422, 0.9123, 0.8267], ["O", 0.0365, 0.1038, 0.7549], ["O", 0.4593, 0.0025, 0.8701]]}, "structure_after_r2scan": {"lattice_angstrom": [[9.567, 5.524, 0.0], [-9.567, 5.524, 0.0], [0.0, 0.0, 48.415]], "sites_fractional": [["Ga", 0.0035, 0.4985, 0.5773], ["Ga", 0.165, 0.8338, 0.5802], ["Ga", 0.9987, 0.9991, 0.5801], ["Ga", 0.1687, 0.3317, 0.5808], ["Ga", 0.3313, 0.6648, 0.5795], ["Ga", 0.3315, 0.1622, 0.5818], ["Ga", 0.5005, 0.5024, 0.5789], ["Ga", 0.6641, 0.8339, 0.5794], ["Ga", 0.4974, 0.9972, 0.5778], ["Ga", 0.672, 0.3311, 0.58], ["Ga", 0.8313, 0.6623, 0.5813], ["Ga", 0.8358, 0.1671, 0.579], ["N", 0.1684, 0.6694, 0.5661], ["N", 0.331, 0.0008, 0.5661], ["N", 0.1679, 0.1655, 0.5671], ["N", 0.3317, 0.4976, 0.5661], ["N", 0.4966, 0.8288, 0.5654], ["N", 0.5013, 0.3317, 0.5686], ["N", 0.668, 0.6676, 0.5669], ["N", 0.8328, 0.9986, 0.5665], ["N", 0.6693, 0.1661, 0.5658], ["N", 0.8358, 0.4997, 0.5663], ["N", 0.9943, 0.8305, 0.5671], ["N", 0.0028, 0.3293, 0.5657], ["Ga", 0.1678, 0.6681, 0.5259], ["Ga", 0.3326, 0.0004, 0.5261], ["Ga", 0.1671, 0.1668, 0.5266], ["Ga", 0.3325, 0.4995, 0.526], ["Ga", 0.4993, 0.8323, 0.5257], ["Ga", 0.4997, 0.3323, 0.5269], ["Ga", 0.6675, 0.6673, 0.5263], ["Ga", 0.8335, 0.9997, 0.5261], ["Ga", 0.6674, 0.1669, 0.5258], ["Ga", 0.8336, 0.5005, 0.5261], ["Ga", 0.9988, 0.8327, 0.5266], ["Ga", 0.0007, 0.3322, 0.5257], ["N", 0.0, 0.5, 0.5127], ["N", 0.1667, 0.8333, 0.5127], ["N", 0.0, 0.0, 0.5127], ["N", 0.1667, 0.3333, 0.5127], ["N", 0.3333, 0.6667, 0.5127], ["N", 0.3333, 0.1667, 0.5127], ["N", 0.5, 0.5, 0.5127], ["N", 0.6667, 0.8333, 0.5127], ["N", 0.5, 0.0, 0.5127], ["N", 0.6667, 0.3333, 0.5127], ["N", 0.8333, 0.6667, 0.5127], ["N", 0.8333, 0.1667, 0.5127], ["Ga", 0.0, 0.5, 0.4722], ["Ga", 0.1667, 0.8333, 0.4722], ["Ga", 0.0, 0.0, 0.4722], ["Ga", 0.1667, 0.3333, 0.4722], ["Ga", 0.3333, 0.6667, 0.4722], ["Ga", 0.3333, 0.1667, 0.4722], ["Ga", 0.5, 0.5, 0.4722], ["Ga", 0.6667, 0.8333, 0.4722], ["Ga", 0.5, 0.0, 0.4722], ["Ga", 0.6667, 0.3333, 0.4722], ["Ga", 0.8333, 0.6667, 0.4722], ["Ga", 0.8333, 0.1667, 0.4722], ["N", 0.1667, 0.6667, 0.459], ["N", 0.3333, 1.0, 0.459], ["N", 0.1667, 0.1667, 0.459], ["N", 0.3333, 0.5, 0.459], ["N", 0.5, 0.8333, 0.459], ["N", 0.5, 0.3333, 0.459], ["N", 0.6667, 0.6667, 0.459], ["N", 0.8333, 1.0, 0.459], ["N", 0.6667, 0.1667, 0.459], ["N", 0.8333, 0.5, 0.459], ["N", 0.0, 0.8333, 0.459], ["N", 1.0, 0.3333, 0.459], ["Ga", 0.1667, 0.6667, 0.4186], ["Ga", 0.3333, 1.0, 0.4186], ["Ga", 0.1667, 0.1667, 0.4186], ["Ga", 0.3333, 0.5, 0.4186], ["Ga", 0.5, 0.8333, 0.4186], ["Ga", 0.5, 0.3333, 0.4186], ["Ga", 0.6667, 0.6667, 0.4186], ["Ga", 0.8333, 1.0, 0.4186], ["Ga", 0.6667, 0.1667, 0.4186], ["Ga", 0.8333, 0.5, 0.4186], ["Ga", 0.0, 0.8333, 0.4186], ["Ga", 1.0, 0.3333, 0.4186], ["N", 0.0, 0.5, 0.4054], ["N", 0.1667, 0.8333, 0.4054], ["N", 0.0, 0.0, 0.4054], ["N", 0.1667, 0.3333, 0.4054], ["N", 0.3333, 0.6667, 0.4054], ["N", 0.3333, 0.1667, 0.4054], ["N", 0.5, 0.5, 0.4054], ["N", 0.6667, 0.8333, 0.4054], ["N", 0.5, 0.0, 0.4054], ["N", 0.6667, 0.3333, 0.4054], ["N", 0.8333, 0.6667, 0.4054], ["N", 0.8333, 0.1667, 0.4054], ["Ga", 0.0, 0.5, 0.365], ["Ga", 0.1667, 0.8333, 0.365], ["Ga", 0.0, 0.0, 0.365], ["Ga", 0.1667, 0.3333, 0.365], ["Ga", 0.3333, 0.6667, 0.365], ["Ga", 0.3333, 0.1667, 0.365], ["Ga", 0.5, 0.5, 0.365], ["Ga", 0.6667, 0.8333, 0.365], ["Ga", 0.5, 0.0, 0.365], ["Ga", 0.6667, 0.3333, 0.365], ["Ga", 0.8333, 0.6667, 0.365], ["Ga", 0.8333, 0.1667, 0.365], ["N", 0.1667, 0.6667, 0.3517], ["N", 0.3333, 1.0, 0.3517], ["N", 0.1667, 0.1667, 0.3517], ["N", 0.3333, 0.5, 0.3517], ["N", 0.5, 0.8333, 0.3517], ["N", 0.5, 0.3333, 0.3517], ["N", 0.6667, 0.6667, 0.3517], ["N", 0.8333, 1.0, 0.3517], ["N", 0.6667, 0.1667, 0.3517], ["N", 0.8333, 0.5, 0.3517], ["N", 0.0, 0.8333, 0.3517], ["N", 1.0, 0.3333, 0.3517], ["H", 0.3333, 1.0, 0.3307], ["H", 0.1667, 0.1667, 0.3307], ["H", 0.3333, 0.5, 0.3307], ["H", 0.5, 0.8333, 0.3307], ["H", 0.6667, 0.6667, 0.3307], ["H", 0.6667, 0.1667, 0.3307], ["H", 0.8333, 0.5, 0.3307], ["H", 0.0, 0.8333, 0.3307], ["H", 1.0, 0.3333, 0.3307], ["Ga", 0.9992, 0.5015, 0.0054], ["Ga", 0.1682, 0.8363, 0.0005], ["Ga", 0.9978, 0.0013, 0.0004], ["Ga", 0.168, 0.3341, 0.9987], ["Ga", 0.3378, 0.6705, 0.0008], ["Ga", 0.3329, 0.1663, 0.999], ["Ga", 0.5006, 0.4994, 0.9977], ["Ga", 0.6627, 0.8334, 0.9994], ["Ga", 0.5028, 0.0007, 0.0012], ["Ga", 0.6674, 0.335, 0.9981], ["Ga", 0.8298, 0.6673, 0.9995], ["Ga", 0.8299, 0.1654, 0.999], ["N", 0.1667, 0.6685, 0.0133], ["N", 0.3351, 0.0022, 0.0133], ["N", 0.166, 0.1674, 0.013], ["N", 0.3338, 0.4989, 0.0122], ["N", 0.503, 0.8365, 0.015], ["N", 0.4998, 0.3327, 0.0123], ["N", 0.663, 0.6658, 0.0128], ["N", 0.8325, 0.001, 0.0133], ["N", 0.6692, 0.1715, 0.0131], ["N", 0.8338, 0.5036, 0.0134], ["N", 0.9991, 0.8337, 0.0126], ["N", 0.0004, 0.3338, 0.0122], ["Ga", 0.1681, 0.6682, 0.0542], ["Ga", 0.3343, 0.0012, 0.0535], ["Ga", 0.1669, 0.1667, 0.0533], ["Ga", 0.3341, 0.4995, 0.0529], ["Ga", 0.5014, 0.8343, 0.0542], ["Ga", 0.4999, 0.3333, 0.0527], ["Ga", 0.6652, 0.6665, 0.0531], ["Ga", 0.8327, 0.9996, 0.0533], ["Ga", 0.6671, 0.1676, 0.0532], ["Ga", 0.8317, 0.5004, 0.054], ["Ga", 0.9995, 0.8333, 0.0533], ["Ga", 0.0001, 0.3316, 0.0537], ["N", 0.0, 0.5, 0.0669], ["N", 0.1667, 0.8333, 0.0669], ["N", 0.0, 0.0, 0.0669], ["N", 0.1667, 0.3333, 0.0669], ["N", 0.3333, 0.6667, 0.0669], ["N", 0.3333, 0.1667, 0.0669], ["N", 0.5, 0.5, 0.0669], ["N", 0.6667, 0.8333, 0.0669], ["N", 0.5, 0.0, 0.0669], ["N", 0.6667, 0.3333, 0.0669], ["N", 0.8333, 0.6667, 0.0669], ["N", 0.8333, 0.1667, 0.0669], ["Ga", 0.0, 0.5, 0.1073], ["Ga", 0.1667, 0.8333, 0.1073], ["Ga", 0.0, 0.0, 0.1073], ["Ga", 0.1667, 0.3333, 0.1073], ["Ga", 0.3333, 0.6667, 0.1073], ["Ga", 0.3333, 0.1667, 0.1073], ["Ga", 0.5, 0.5, 0.1073], ["Ga", 0.6667, 0.8333, 0.1073], ["Ga", 0.5, 0.0, 0.1073], ["Ga", 0.6667, 0.3333, 0.1073], ["Ga", 0.8333, 0.6667, 0.1073], ["Ga", 0.8333, 0.1667, 0.1073], ["N", 0.1667, 0.6667, 0.1205], ["N", 0.3333, 1.0, 0.1205], ["N", 0.1667, 0.1667, 0.1205], ["N", 0.3333, 0.5, 0.1205], ["N", 0.5, 0.8333, 0.1205], ["N", 0.5, 0.3333, 0.1205], ["N", 0.6667, 0.6667, 0.1205], ["N", 0.8333, 1.0, 0.1205], ["N", 0.6667, 0.1667, 0.1205], ["N", 0.8333, 0.5, 0.1205], ["N", 0.0, 0.8333, 0.1205], ["N", 1.0, 0.3333, 0.1205], ["Ga", 0.1667, 0.6667, 0.1609], ["Ga", 0.3333, 1.0, 0.1609], ["Ga", 0.1667, 0.1667, 0.1609], ["Ga", 0.3333, 0.5, 0.1609], ["Ga", 0.5, 0.8333, 0.1609], ["Ga", 0.5, 0.3333, 0.1609], ["Ga", 0.6667, 0.6667, 0.1609], ["Ga", 0.8333, 1.0, 0.1609], ["Ga", 0.6667, 0.1667, 0.1609], ["Ga", 0.8333, 0.5, 0.1609], ["Ga", 0.0, 0.8333, 0.1609], ["Ga", 1.0, 0.3333, 0.1609], ["N", 0.0, 0.5, 0.1742], ["N", 0.1667, 0.8333, 0.1742], ["N", 0.0, 0.0, 0.1742], ["N", 0.1667, 0.3333, 0.1742], ["N", 0.3333, 0.6667, 0.1742], ["N", 0.3333, 0.1667, 0.1742], ["N", 0.5, 0.5, 0.1742], ["N", 0.6667, 0.8333, 0.1742], ["N", 0.5, 0.0, 0.1742], ["N", 0.6667, 0.3333, 0.1742], ["N", 0.8333, 0.6667, 0.1742], ["N", 0.8333, 0.1667, 0.1742], ["Ga", 0.0, 0.5, 0.2146], ["Ga", 0.1667, 0.8333, 0.2146], ["Ga", 0.0, 0.0, 0.2146], ["Ga", 0.1667, 0.3333, 0.2146], ["Ga", 0.3333, 0.6667, 0.2146], ["Ga", 0.3333, 0.1667, 0.2146], ["Ga", 0.5, 0.5, 0.2146], ["Ga", 0.6667, 0.8333, 0.2146], ["Ga", 0.5, 0.0, 0.2146], ["Ga", 0.6667, 0.3333, 0.2146], ["Ga", 0.8333, 0.6667, 0.2146], ["Ga", 0.8333, 0.1667, 0.2146], ["N", 0.1667, 0.6667, 0.2278], ["N", 0.3333, 1.0, 0.2278], ["N", 0.1667, 0.1667, 0.2278], ["N", 0.3333, 0.5, 0.2278], ["N", 0.5, 0.8333, 0.2278], ["N", 0.5, 0.3333, 0.2278], ["N", 0.6667, 0.6667, 0.2278], ["N", 0.8333, 1.0, 0.2278], ["N", 0.6667, 0.1667, 0.2278], ["N", 0.8333, 0.5, 0.2278], ["N", 0.0, 0.8333, 0.2278], ["N", 1.0, 0.3333, 0.2278], ["H", 0.3333, 1.0, 0.2489], ["H", 0.1667, 0.1667, 0.2489], ["H", 0.3333, 0.5, 0.2489], ["H", 0.5, 0.8333, 0.2489], ["H", 0.6667, 0.6667, 0.2489], ["H", 0.6667, 0.1667, 0.2489], ["H", 0.8333, 0.5, 0.2489], ["H", 0.0, 0.8333, 0.2489], ["H", 1.0, 0.3333, 0.2489], ["O", 0.2664, 0.5425, 0.7254], ["O", 0.9926, 0.996, 0.9613], ["O", 0.6255, 0.1454, 0.9149], ["O", 0.1866, 0.8542, 0.9624], ["O", 0.3408, 0.5032, 0.6612], ["O", 0.7965, 0.6166, 0.6188], ["O", 0.8322, 0.576, 0.8542], ["Sn", 0.0483, 0.0453, 0.7127], ["Sn", 0.0348, 0.509, 0.9031], ["O", 0.2587, 0.919, 0.6689], ["Sn", 0.2382, 0.8955, 0.8689], ["O", 0.9818, 0.8478, 0.9184], ["Sn", 0.3351, 0.3351, 0.9362], ["O", 0.7086, 0.9867, 0.7687], ["O", 0.0041, 0.5207, 0.7585], ["O", 0.9817, 0.81, 0.6644], ["Sn", 0.8516, 0.4241, 0.7274], ["O", 0.3413, 0.857, 0.7205], ["O", 0.0451, 0.2907, 0.7773], ["Ta", 0.674, 0.8628, 0.6938], ["Sn", 0.6002, 0.031, 0.8385], ["Sn", 0.1872, 0.6682, 0.7391], ["Sn", 0.8735, 0.1539, 0.7563], ["Sn", 0.5322, 0.8989, 0.7483], ["O", 0.0085, 0.0186, 0.6187], ["O", 0.6538, 0.3552, 0.7441], ["O", 0.6395, 0.4156, 0.8046], ["O", 0.4947, 0.0004, 0.6144], ["O", 0.1094, 0.4554, 0.8712], ["O", 0.8788, 0.2617, 0.7231], ["O", 0.0299, 0.6187, 0.7119], ["O", 0.8018, 0.2798, 0.7793], ["O", 0.6341, 0.7087, 0.6711], ["O", 0.1471, 0.8381, 0.6168], ["Sn", 0.8062, 0.8215, 0.9379], ["Ta", 0.6431, 0.4728, 0.841], ["Sn", 0.0806, 0.7146, 0.675], ["Ta", 0.9518, 0.2437, 0.8638], ["Sn", 0.1838, 0.2192, 0.7736], ["O", 0.8112, 0.9969, 0.9199], ["O", 0.8042, 0.6645, 0.9617], ["O", 0.5214, 0.002, 0.9639], ["O", 0.3574, 0.7195, 0.7652], ["O", 0.4979, 0.3229, 0.9166], ["O", 0.2923, 0.11, 0.8701], ["Sn", 0.1382, 0.9701, 0.6429], ["Sn", 0.2749, 0.4052, 0.6995], ["O", 0.4523, 0.4206, 0.8565], ["Sn", 0.3059, 0.0089, 0.7433], ["O", 0.1578, 0.2471, 0.7234], ["O", 0.1618, 0.3202, 0.96], ["O", 0.1798, 0.3291, 0.6205], ["O", 0.1446, 0.6018, 0.9351], ["Sn", 0.6862, 0.4852, 0.9351], ["Ta", 0.7609, 0.4763, 0.6438], ["Sn", 0.5383, 0.3434, 0.7033], ["O", 0.1925, 0.823, 0.7663], ["O", 0.4388, 0.1359, 0.7108], ["O", 0.394, 0.6306, 0.8491], ["O", 0.1551, 0.1591, 0.9185], ["O", 0.309, 0.1603, 0.9607], ["O", 0.5968, 0.1402, 0.6639], ["O", 0.3355, 0.4652, 0.9071], ["O", 0.5743, 0.4117, 0.659], ["Ta", 0.6396, 0.0104, 0.9345], ["O", 0.5731, 0.6911, 0.7824], ["Sn", 0.2644, 0.7854, 0.8018], ["O", 0.9519, 0.0709, 0.8611], ["O", 0.3142, 0.1625, 0.6216], ["O", 0.6115, 0.9904, 0.7103], ["Ta", 0.1543, 0.497, 0.6422], ["O", 0.4907, 0.856, 0.9179], ["Sn", 0.4961, 0.1771, 0.8895], ["O", 0.8396, 0.1592, 0.6179], ["Ta", 0.3196, 0.4637, 0.8684], ["Sn", 0.9929, 0.4204, 0.7952], ["Sn", 0.5015, 0.6866, 0.6407], ["O", 0.2893, 0.9497, 0.9133], ["O", 0.9418, 0.5267, 0.6567], ["O", 0.3696, 0.7025, 0.9652], ["O", 0.7064, 0.3642, 0.9618], ["O", 0.1371, 0.9373, 0.7202], ["O", 0.086, 0.0883, 0.6702], ["Sn", 0.649, 0.0329, 0.638], ["Ta", 0.1233, 0.0863, 0.8491], ["O", 0.5542, 0.1466, 0.8163], ["O", 0.557, 0.7499, 0.7264], ["O", 0.6218, 0.3231, 0.865], ["O", 0.8317, 0.1581, 0.961], ["O", 0.7445, 0.4382, 0.6945], ["O", 0.6742, 0.8495, 0.9617], ["Sn", 0.6021, 0.247, 0.7812], ["O", 0.1746, 0.2808, 0.8567], ["O", 0.6433, 0.8442, 0.6171], ["O", 0.4567, 0.852, 0.8141], ["O", 0.3254, 0.6375, 0.6181], ["O", 0.8607, 0.5226, 0.9104], ["O", 0.6595, 0.65, 0.8377], ["O", 0.3268, 0.4179, 0.7783], ["O", 0.331, 0.1689, 0.7657], ["O", 0.0649, 0.334, 0.6664], ["Sn", 0.3782, 0.3458, 0.6415], ["O", 0.2096, 0.6419, 0.6677], ["O", 0.691, 0.9196, 0.837], ["O", 0.7205, 0.6571, 0.9098], ["O", 0.1388, 0.1158, 0.8117], ["O", 0.3408, 0.2803, 0.6809], ["O", 0.5014, 0.4751, 0.9593], ["O", 0.4926, 0.516, 0.6173], ["Sn", 0.4492, 0.9889, 0.686], ["O", 0.514, 0.8544, 0.6647], ["Sn", 0.9101, 0.705, 0.8855], ["Sn", 0.9889, 0.1719, 0.9367], ["Sn", 0.9779, 0.1477, 0.6451], ["O", 0.9658, 0.2896, 0.9076], ["O", 0.0998, 0.7044, 0.8844], ["O", 0.488, 0.0469, 0.7621], ["Sn", 0.4384, 0.5766, 0.7538], ["O", 0.7901, 0.0212, 0.6645], ["O", 0.0426, 0.4838, 0.6132], ["O", 0.9543, 0.3049, 0.8286], ["O", 0.7598, 0.1637, 0.8652], ["O", 0.8456, 0.9214, 0.7096], ["O", 0.7127, 0.3394, 0.6176], ["O", 0.1389, 0.5905, 0.8113], ["O", 0.042, 0.8919, 0.8644], ["Sn", 0.1606, 0.9917, 0.9375], ["Sn", 0.3082, 0.7921, 0.9386], ["O", 0.4613, 0.4609, 0.7209], ["Sn", 0.5572, 0.7353, 0.8213], ["O", 0.2226, 0.8904, 0.8287], ["O", 0.9999, 0.0618, 0.7547], ["O", 0.4553, 0.9956, 0.8691]]}, "definitions": "The barrier for holes is the channel's valence edge less the insulator's, and that for electrons is the insulator's conduction edge less the channel's. By our own rule, the glass's valence edge passes over one filled level for every 20 anions, which in oxides usually puts it 0.2 to 0.7 eV under the highest, and with nitrogen can put it further. Its conduction edge passes over up to as many empty levels that are spread over fewer than ten atoms.", "run_times": ["r²SCAN and HSE06 on the channel's crystal (4 atoms): 11 s on 16 vCPUs (Intel Xeon).", "melt, quench and vibrations of the glass with PET-MAD, 6 runs (93 atoms): 1,549 to 2,548 s each on 4 vCPUs (AMD EPYC).", "r²SCAN relaxation of the glass in the DFT code, 6 runs (93 atoms): 180 to 453 s each on 16 vCPUs (AMD EPYC, Intel Xeon).", "levels of the glass in the DFT code, once with HSE06 and twice with dielectric-dependent PBE0, 6 runs (93 atoms): 226 to 415 s each on 16 vCPUs (AMD EPYC, Intel Xeon).", "melt and quench of the insulator on the channel with PET-MAD, 10 runs (301 atoms): 1,029 to 1,994 s each on 16 vCPUs (AMD EPYC, Intel Xeon).", "r²SCAN relaxation of the stack in the DFT code, 10 runs (391 atoms): 469 to 1,526 s each on 16 vCPUs (AMD EPYC, Intel Xeon)."]}